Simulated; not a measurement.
{"formula": "NaCl", "space_group": "Fm-3m", "property": "sound speeds, the Debye temperature, and rough estimates of the thermal conductivity", "method": {"name": "Christoffel's equation for sound, starting from the crystal as relaxed in optB86b-vdW", "program": "VASP 6.6.1", "run_in": "optB86b-vdW", "by_quantity": ["Debye temperature, longitudinal speed of sound, transverse speed of sound: optB86b-vdW, from the elastic constants"], "in_general": "The elastic constants, from strained cells in the ground state's own method, give the speeds and the Debye temperature. Cahill's model gives the conductivity of a glass, and Slack's formula a rough one for the crystal, with no scattering calculated and the anharmonicity guessed from Poisson's ratio. In our test on 51 measured crystals, with r²SCAN's elastic constants, Slack's was typically off by a factor of 2.6, either way. The ground state's own program gives the stresses. Our own scripts fit the elastic constants to them, and apply the published formulas."}, "values": {"longitudinal_sound_speed_of_a_polycrystal_in_km/s": 4.71, "shear_sound_speed_of_a_polycrystal_in_km/s": 2.75, "Debye_mean_of_the_sound_speeds_in_km/s": 3.02, "highest_sound_speed_in_any_direction_in_km/s": 5.19, "lowest_sound_speed_in_any_direction_in_km/s": 2.41, "acoustic_impedance_of_a_polycrystal_in_MRayl": 10.3, "Debye_temperature_from_the_elastic_constants_in_K": 320, "least_lattice_thermal_conductivity_at_300_K_by_Cahill's_model_in_W/(m_K)": 0.67, "lattice_thermal_conductivity_at_300_K_by_Slack's_formula_in_W/(m_K)": 8.4}, "structure": {"cell": {"a": 5.615}, "sites": [["Na", "4a", 0, 0, 0], ["Cl", "4b", 0.5, 0.5, 0.5]], "relaxed_in": "optB86b-vdW", "starting_structure": "a measured one from the Crystallography Open Database"}, "notes_on_the_results": {"notes": ["Sound, from the elastic constants by VASP's optB86b-vdW: in a polycrystal 4.71 km/s lengthwise and 2.75 in shear, from a bulk modulus of 26.7 GPa, a shear modulus of 16.5 GPa and a density of 2.19 g/cm³. Its acoustic impedance is 10.3 MRayl.", "The three waves' speeds in km/s are 5.19, 2.41 and 2.41 along a. Over all directions they range from 2.41 to 5.19.", "Debye temperature: 320 K, from a mean speed of 3.02 km/s, which is over the single crystal's directions and weights the slowest waves most.", "Cahill's model gives 0.67 W/(m K) at 300 K for the conductivity that its lattice would have as a glass, which is roughly the least that it could have.", "Slack's formula gives 8.4 W/(m K) at 300 K, for 2 atoms in the primitive cell and a Grüneisen parameter of 1.47, which is only guessed from Poisson's ratio, 0.24. No scattering of phonons was calculated."]}, "run_times": {"this_calculation": ["The learned potential PET-OMat, finite-difference Hessian to precondition DFT's relaxation, 2 runs (2 atoms): 1 s each on 4 vCPUs (AMD EPYC).", "VASP, optB86b-vdW relaxation in a fixed cell for the elastic constants, 2 runs (2 atoms, 432 k-points, 1 step): 19 to 20 s each on 16 vCPUs (AMD EPYC).", "Together these used 11 vCPU-minutes."]}}